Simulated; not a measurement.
{"series": "H–S pairs in conductors", "what_changes": "the host", "about": "These values are gathered from the members' own records, and the series may have further members that aren't given here. A pair of members is compared in the methods that have both. The methods disagree on it if two put it in opposite orders, each by more than any stated margin, and it's otherwise too close to tell if one is within that margin. Signs are counted likewise. A percentage is null where the mean size is within the margin. Agreement between methods doesn't show that they're right.", "quantities": [{"quantity": "the greatest binding energy among the forms calculated, positive where the two attract, in eV", "methods_and_checks": [{"for": ["Al, with H (between the sites) and S (off-centre in a vacancy of Al)"], "about": "Plane-wave PAW DFT in VASP 6.6.1, at 0 K and with no zero-point energy, in one periodic supercell of the ideal crystal. The learned potential PET-MAD proposed starts, and r²SCAN relaxed them. PBEsol and RPBE are single points on those structures, scaled to each one's own volume, and might themselves prefer others. r²SCAN is corrected to a denser k-mesh, on which the other two ran self-consistently. All three share r²SCAN's correction for elastic images. Against five measured pairs of substitutional metals in Cu and Ag, r²SCAN's mean error is 0.03 eV (29%), and it missed our mark on their differences, so close members may be out of order. It binds six measured pairs with interstitial guests in Nb and Ta 8 to 80% too weakly, which met our mark for two interstitials, and missed it for an interstitial with a substitutional guest. Compounds haven't been checked. In three tests in Al and Cu, a larger cell moved r²SCAN's values by 0.001 to 0.08 eV (2 to 60%)."}, {"for": ["Cu, with H (between the sites) and S (in place of Cu)", "Mo, with H (between the sites) and S (in place of Mo)", "Ru, with H (between the sites) and S (in place of Ru)"], "about": "Plane-wave PAW DFT in VASP 6.6.1, at 0 K and with no zero-point energy, in one periodic supercell of the ideal crystal. The learned potential PET-MAD proposed starts, and r²SCAN relaxed them. PBEsol and RPBE are single points on those structures, scaled to each one's own volume, and might themselves prefer others. All three share r²SCAN's corrections for a denser k-mesh and for elastic images. Against five measured pairs of substitutional metals in Cu and Ag, r²SCAN's mean error is 0.03 eV (29%), and it missed our mark on their differences, so close members may be out of order. It binds six measured pairs with interstitial guests in Nb and Ta 8 to 80% too weakly, which met our mark for two interstitials, and missed it for an interstitial with a substitutional guest. Compounds haven't been checked. In three tests in Al and Cu, a larger cell moved r²SCAN's values by 0.001 to 0.08 eV (2 to 60%)."}], "members": [{"member": "Al, with H (between the sites) and S (off-centre in a vacancy of Al)", "note": "r²SCAN's are 2.52 Å apart. Its own record lists doubts.", "r²SCAN": 0.415, "PBEsol": 0.303, "RPBE": 0.334}, {"member": "Cu, with H (between the sites) and S (in place of Cu)", "note": "r²SCAN's are 3.19 Å apart.", "r²SCAN": 0.022, "PBEsol": 0.007, "RPBE": 0.04}, {"member": "Mo, with H (between the sites) and S (in place of Mo)", "note": "r²SCAN's are 2.18 Å apart.", "r²SCAN": 0.461, "PBEsol": 0.394, "RPBE": 0.458}, {"member": "Ru, with H (between the sites) and S (in place of Ru)", "note": "r²SCAN's are 2.42 Å apart.", "r²SCAN": 0.255, "PBEsol": 0.217, "RPBE": 0.249}], "agreement": {"margin": 0.02, "all methods": {"on_each_member's_sign": {"agree": 3, "disagree": 0, "too_close_to_tell": 1}, "on_each_pair's_order": {"agree": 6, "disagree": 0}}, "PBEsol against r²SCAN": {"on_each_member's_sign": {"agree": 3, "disagree": 0, "too_close_to_tell": 1}, "on_each_pair's_order": {"agree": 6, "disagree": 0}, "mean_difference": -0.058, "mean_absolute_difference_as_percent_of_the_mean_size": 20.1, "mean_absolute_difference_in_changes_between_members_as_percent_of_their_mean_size": 21.7}, "RPBE against r²SCAN": {"on_each_member's_sign": {"agree": 4, "disagree": 0}, "on_each_pair's_order": {"agree": 6, "disagree": 0}, "mean_difference": -0.018, "mean_absolute_difference_as_percent_of_the_mean_size": 9.4, "mean_absolute_difference_in_changes_between_members_as_percent_of_their_mean_size": 20.3}}}, {"quantity": "the binding energy of the closest form calculated (r²SCAN's lowest of any within 0.15 Å of the least distance), positive where the two attract, in eV", "methods_and_checks": [{"for": ["Al, with H (between the sites) and S (off-centre in a vacancy of Al)"], "about": "Plane-wave PAW DFT in VASP 6.6.1, at 0 K and with no zero-point energy, in one periodic supercell of the ideal crystal. The learned potential PET-MAD proposed starts, and r²SCAN relaxed them. PBEsol and RPBE are single points on those structures, scaled to each one's own volume, and might themselves prefer others. r²SCAN is corrected to a denser k-mesh, on which the other two ran self-consistently. All three share r²SCAN's correction for elastic images. Against five measured pairs of substitutional metals in Cu and Ag, r²SCAN's mean error is 0.03 eV (29%), and it missed our mark on their differences, so close members may be out of order. It binds six measured pairs with interstitial guests in Nb and Ta 8 to 80% too weakly, which met our mark for two interstitials, and missed it for an interstitial with a substitutional guest. Compounds haven't been checked. In three tests in Al and Cu, a larger cell moved r²SCAN's values by 0.001 to 0.08 eV (2 to 60%)."}, {"for": ["Cu, with H (between the sites) and S (in place of Cu)", "Mo, with H (between the sites) and S (in place of Mo)", "Ru, with H (between the sites) and S (in place of Ru)"], "about": "Plane-wave PAW DFT in VASP 6.6.1, at 0 K and with no zero-point energy, in one periodic supercell of the ideal crystal. The learned potential PET-MAD proposed starts, and r²SCAN relaxed them. PBEsol and RPBE are single points on those structures, scaled to each one's own volume, and might themselves prefer others. All three share r²SCAN's corrections for a denser k-mesh and for elastic images. Against five measured pairs of substitutional metals in Cu and Ag, r²SCAN's mean error is 0.03 eV (29%), and it missed our mark on their differences, so close members may be out of order. It binds six measured pairs with interstitial guests in Nb and Ta 8 to 80% too weakly, which met our mark for two interstitials, and missed it for an interstitial with a substitutional guest. Compounds haven't been checked. In three tests in Al and Cu, a larger cell moved r²SCAN's values by 0.001 to 0.08 eV (2 to 60%)."}], "members": [{"member": "Al, with H (between the sites) and S (off-centre in a vacancy of Al)", "note": "r²SCAN's are 2.52 Å apart. Its own record lists doubts.", "r²SCAN": 0.415, "PBEsol": 0.303, "RPBE": 0.334}, {"member": "Cu, with H (between the sites) and S (in place of Cu)", "note": "r²SCAN's are 2.49 Å apart.", "r²SCAN": -0.032, "PBEsol": -0.074, "RPBE": 0.021}, {"member": "Mo, with H (between the sites) and S (in place of Mo)", "note": "r²SCAN's are 2.18 Å apart.", "r²SCAN": 0.461, "PBEsol": 0.394, "RPBE": 0.458}, {"member": "Ru, with H (between the sites) and S (in place of Ru)", "note": "r²SCAN's are 2.17 Å apart.", "r²SCAN": 0.061, "PBEsol": -0.015, "RPBE": 0.066}], "agreement": {"margin": 0.02, "all methods": {"on_each_member's_sign": {"agree": 2, "disagree": 1, "too_close_to_tell": 1}, "on_each_pair's_order": {"agree": 6, "disagree": 0}}, "PBEsol against r²SCAN": {"on_each_member's_sign": {"agree": 3, "disagree": 0, "too_close_to_tell": 1}, "on_each_pair's_order": {"agree": 6, "disagree": 0}, "mean_difference": -0.0742, "mean_absolute_difference_as_percent_of_the_mean_size": 30.7, "mean_absolute_difference_in_changes_between_members_as_percent_of_their_mean_size": 11.9}, "RPBE against r²SCAN": {"on_each_member's_sign": {"agree": 3, "disagree": 1}, "on_each_pair's_order": {"agree": 6, "disagree": 0}, "mean_difference": -0.0065, "mean_absolute_difference_as_percent_of_the_mean_size": 14.7, "mean_absolute_difference_in_changes_between_members_as_percent_of_their_mean_size": 22.4}}}]}